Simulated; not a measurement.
{"formula": "Ca2Ni2P", "space_group": "C2/c", "property": "orbital make-up of the electronic states", "method": {"name": "r²SCAN, with Löwdin's projections of the states", "program": "our DFT code", "known_error": "In our tests on 61 crystals, our DFT code and VASP agreed within 0.05 eV on a centre and 1 point on a share nine times in ten, but another choice of orbitals often changes a share by 10 to 60% of itself, and typically moves a centre by 0.1 eV, or by 0.3 for an early metal's d and 0.7 for a metal's p."}, "notes": ["Our DFT code projects the states on free atoms' orbitals, made orthogonal by Löwdin's method, and our own script averages over energy, so counts and shares are approximate.", "A shell's centre is the mean energy of the middle 80% of its filled states, over all its element's atoms, and its marks are the means around their 10% and 90% points. Its count includes its share of the bonds, so a formally empty shell has one too.", "Energies are from the Fermi level, and states are counted down to −12 eV, or −17 for P 3p. A shell may have gaps between its marks, so its centre is a mean and needn't be a level. Weight in a distant band can pull a mark far out, and the centre too.", "Densities of states are of both spins, and are converged to about 5%, except beside narrow peaks and in dips. Those at the Fermi level are averaged over about 0.1 eV, so beside a steep edge they take in its tail.", "The rest of the states lies in shells that aren't named, such as most elements' outer s, or in no orbital, as between the atoms. Most metals' empty p shells aren't projected on, so their neighbours' counts and shares take in part of that weight.", "The empty d shell of Ca is projected on for the shares, and not for the counts.", "The d shell of Ca is wide enough to take in part of the neighbours' states, so its weight at the Fermi level can be too high."], "structure": {"cell": {"a": 8.903, "b": 5.44, "c": 7.494, "beta": 100.33}, "sites": [["Ca", "8f", 0.1568, 0.1118, 0.1589], ["Ni", "8f", 0.1152, 0.3772, 0.5033], ["P", "4e", 0, 0.5907, 0.25]], "relaxed_in": "r²SCAN", "starting_structure": "a calculated one from the Alexandria database"}, "values": {"filled_shells": {"Ni 3d": {"electrons_per_atom": 9.0, "centre_eV": -2.0, "lower_mark_eV": -3.3, "upper_mark_eV": -1.2}, "P 3p": {"electrons_per_atom": 4.4, "centre_eV": -4.28, "lower_mark_eV": -5.9, "upper_mark_eV": -1.1}}, "states_at_the_fermi_level_per_eV_per_atom": 0.5, "mean_states_per_eV_per_atom_in_ranges_from_the_fermi_level": {"−1.5 to 0 eV": 0.72, "−0.3 to 0 eV": 0.33, "0 to 0.3 eV": 0.56, "0 to 1.5 eV": 0.52}, "shares_at_the_fermi_level_percent": {"Ni 3d": 44, "Ca 3d": 24, "P 3p": 15, "the rest": 17}, "states_at_the_fermi_level_per_eV_per_atom_of_its_element": {"Ca 3d": 0.31, "Ni 3d": 0.56, "P 3p": 0.37}}, "ground_state": {"method": "r²SCAN", "program": "our DFT code", "energy_above_hull_meV_per_atom": 127, "magnetic_order": "none"}, "notes_on_the_results": {"notes": ["Within 1.5 eV of the Fermi level the density of states, per eV and atom and averaged over about 0.1 eV, is highest (1.68) at −1.25 eV. It stays above half of that from −2.83 to −1.07 eV, which reaches beyond those 1.5 eV. Within 1.5 eV of the Fermi level it is lowest (0.30) at −0.20 eV."]}, "run_times": {"this_property": ["Our DFT code, r²SCAN single point with density of states, 2 runs (10 atoms, 320 k-points, 1,764-point k-mesh for the density of states): 22 to 26 s each on 16 vCPUs (AMD EPYC).", "Of these, the runs added for the analysis of the shells (methods run: r²SCAN) used 5.9 vCPU-minutes.", "Of these, the runs added for the analysis of the Fermi level (methods run: r²SCAN) used 6.9 vCPU-minutes.", "A calculation may also rest on runs that weren't added for it."]}}